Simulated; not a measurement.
{"formula": "AgMgF4", "space_group": "P2_1/c", "property": "infrared spectrum", "method": {"name": "r²SCAN, from the harmonic vibrations at Γ and the Born charges, with those charges from Berry phases, and with the electronic permittivity in HSE06", "program": "dft", "known_error": "In our tests of r²SCAN on 200 measured infrared and Raman lines of 41 crystals, half of the frequencies were within 1.6% and nine in ten within 7%, soft ones worst, but no intensity was compared with a measurement; none of those tests was on a magnet."}, "notes": ["In our tests HSE06's electronic permittivity was 5% below the measured one in MnO, and 7 to 25% below PBEsol+U's in four oxides.", "By symmetry, the optical modes are 6Ag + 6Bg, seen in Raman spectra alone; and 11Au + 10Bu, seen in infrared spectra alone.", "Only a few kinds of bond are examined in naming a mode's motion, so it may also stretch others.", "The magnetic order has less symmetry than the atoms, and the modes are averaged over its domains, so any splitting that it causes is left out.", "The lines are at their harmonic, transverse frequencies. Stability away from Γ wasn't calculated. Intensities are areas, averaged over directions and for a mole of the formula as it's written. A relative one has the largest as 100, and is null where symmetry forbids the line. Brackets give the direction of the field that is absorbed. Only the main shares of the kinetic energy are given.", "The remaining notes are on the crystal's structure and ground state.", "r²SCAN can choose the wrong magnetic order, or give one to a crystal that really has none."], "caution": "The crystal's structure or ground state is in some doubt; see the notes after the results.", "structure": {"cell": {"a": 5.632, "b": 4.866, "c": 5.714, "beta": 106.59}, "sites": [["Ag", "2a", 0, 0, 0], ["Mg", "2d", 0.5, 0, 0.5], ["F", "4e", 0.1706, 0.1674, 0.4043], ["F", "4e", 0.3703, 0.7047, 0.6823]], "relaxed_in": "r²SCAN", "starting_structure": "a calculated one from the Alexandria database"}, "values": {"infrared_active_lines": 21, "strongest_line_cm-1": 420, "its_intensity_km_per_mol": 269, "total_intensity_km_per_mol": 1652, "highest_polar_longitudinal_frequency_cm-1": 608, "lines": [{"frequency_cm-1": 71, "symmetry": "Au (∥ b)", "relative_intensity": 2, "raman_active": false, "kinetic_energy": "Ag 72%, F 21%"}, {"frequency_cm-1": 76, "symmetry": "Ag", "relative_intensity": null, "raman_active": true, "kinetic_energy": "F 100%"}, {"frequency_cm-1": 83, "symmetry": "Bu (⊥ b)", "relative_intensity": 2, "raman_active": false, "kinetic_energy": "Ag 56%, F 34%"}, {"frequency_cm-1": 123, "symmetry": "Bg", "relative_intensity": null, "raman_active": true, "kinetic_energy": "F 100%", "motion": "stretches Ag–F"}, {"frequency_cm-1": 130, "symmetry": "Bu (⊥ b)", "relative_intensity": 5, "raman_active": false, "kinetic_energy": "F 49%, Ag 40%"}, {"frequency_cm-1": 131, "symmetry": "Au (∥ b)", "relative_intensity": 2, "raman_active": false, "kinetic_energy": "Ag 82%"}, {"frequency_cm-1": 157, "symmetry": "Ag", "relative_intensity": null, "raman_active": true, "kinetic_energy": "F 100%", "motion": "stretches Ag–F"}, {"frequency_cm-1": 160, "symmetry": "Bu (⊥ b)", "relative_intensity": 10, "raman_active": false, "kinetic_energy": "F 65%, Ag 26%"}, {"frequency_cm-1": 162, "symmetry": "Au (∥ b)", "relative_intensity": 5, "raman_active": false, "kinetic_energy": "F 82%, Ag 16%"}, {"frequency_cm-1": 171, "symmetry": "Ag", "relative_intensity": null, "raman_active": true, "kinetic_energy": "F 100%"}, {"frequency_cm-1": 171, "symmetry": "Au (∥ b)", "relative_intensity": 7, "raman_active": false, "kinetic_energy": "F 48%, Ag 33%, Mg 19%"}, {"frequency_cm-1": 182, "symmetry": "Bg", "relative_intensity": null, "raman_active": true, "kinetic_energy": "F 100%"}, {"frequency_cm-1": 215, "symmetry": "Bu (⊥ b)", "relative_intensity": 24, "raman_active": false, "kinetic_energy": "F 60%, Mg 23%, Ag 18%"}, {"frequency_cm-1": 223, "symmetry": "Au (∥ b)", "relative_intensity": 19, "raman_active": false, "kinetic_energy": "F 56%, Mg 42%"}, {"frequency_cm-1": 245, "symmetry": "Bg", "relative_intensity": null, "raman_active": true, "kinetic_energy": "F 100%"}, {"frequency_cm-1": 260, "symmetry": "Au (∥ b)", "relative_intensity": 4, "raman_active": false, "kinetic_energy": "F 73%, Mg 17%", "motion": "stretches Ag–F"}, {"frequency_cm-1": 267, "symmetry": "Bu (⊥ b)", "relative_intensity": 61, "raman_active": false, "kinetic_energy": "F 57%, Ag 26%, Mg 17%", "motion": "stretches Ag–F"}, {"frequency_cm-1": 297, "symmetry": "Bu (⊥ b)", "relative_intensity": 14, "raman_active": false, "kinetic_energy": "F 82%", "motion": "stretches Ag–F"}, {"frequency_cm-1": 303, "symmetry": "Bg", "relative_intensity": null, "raman_active": true, "kinetic_energy": "F 100%", "motion": "stretches Ag–F"}, {"frequency_cm-1": 309, "symmetry": "Ag", "relative_intensity": null, "raman_active": true, "kinetic_energy": "F 100%", "motion": "stretches Mg–F"}, {"frequency_cm-1": 313, "symmetry": "Au (∥ b)", "relative_intensity": 19, "raman_active": false, "kinetic_energy": "F 85%", "motion": "stretches Ag–F"}, {"frequency_cm-1": 338, "symmetry": "Bu (⊥ b)", "relative_intensity": 35, "raman_active": false, "kinetic_energy": "Mg 79%", "motion": "stretches Mg–F"}, {"frequency_cm-1": 341, "symmetry": "Ag", "relative_intensity": null, "raman_active": true, "kinetic_energy": "F 100%", "motion": "stretches Ag–F and Mg–F"}, {"frequency_cm-1": 346, "symmetry": "Au (∥ b)", "relative_intensity": 13, "raman_active": false, "kinetic_energy": "Mg 82%", "motion": "stretches Mg–F"}, {"frequency_cm-1": 385, "symmetry": "Bg", "relative_intensity": null, "raman_active": true, "kinetic_energy": "F 100%", "motion": "stretches Mg–F"}, {"frequency_cm-1": 406, "symmetry": "Au (∥ b)", "relative_intensity": 42, "raman_active": false, "kinetic_energy": "Mg 49%, F 43%", "motion": "stretches Mg–F"}, {"frequency_cm-1": 414, "symmetry": "Bu (⊥ b)", "relative_intensity": 68, "raman_active": false, "kinetic_energy": "F 63%, Mg 36%", "motion": "stretches Mg–F"}, {"frequency_cm-1": 417, "symmetry": "Au (∥ b)", "relative_intensity": 42, "raman_active": false, "kinetic_energy": "F 54%, Mg 43%", "motion": "stretches Mg–F"}, {"frequency_cm-1": 420, "symmetry": "Bu (⊥ b)", "relative_intensity": 100, "raman_active": false, "kinetic_energy": "Mg 64%, F 27%", "motion": "stretches Mg–F"}, {"frequency_cm-1": 479, "symmetry": "Ag", "relative_intensity": null, "raman_active": true, "kinetic_energy": "F 100%", "motion": "stretches Ag–F"}, {"frequency_cm-1": 506, "symmetry": "Bg", "relative_intensity": null, "raman_active": true, "kinetic_energy": "F 100%", "motion": "stretches Ag–F and Mg–F"}, {"frequency_cm-1": 523, "symmetry": "Bu (⊥ b)", "relative_intensity": 70, "raman_active": false, "kinetic_energy": "F 77%", "motion": "stretches Mg–F and Ag–F"}, {"frequency_cm-1": 523, "symmetry": "Au (∥ b)", "relative_intensity": 70, "raman_active": false, "kinetic_energy": "F 76%, Mg 15%", "motion": "stretches Mg–F and Ag–F"}]}, "ground_state": {"method": "r²SCAN", "program": "dft", "energy_above_hull_meV_per_atom": 41, "magnetic_order": "antiferromagnetic"}, "notes_on_the_results": {"notes": ["The Born charges, as means over directions and each element's atoms, are 2.20 for Ag, 2.25 for Mg and −1.11 for F. A line's dipole needn't follow from the mean Born charges, since their principal values run from 1.86 to 2.75 for Ag and from −1.80 to −0.60 for F.", "The remaining notes are on the crystal's structure and ground state.", "Without a U, the gap in r²SCAN of a compound with moments on an open d shell can be several times too narrow."]}, "run_times": {"this_property": ["r²SCAN finite-difference Γ-point phonons with their ground state (24 atoms, 90 k-points, spin-polarised): 11 min on 16 vCPUs (AMD EPYC).", "r²SCAN single point with Berry-phase polarisation, 37 runs (24 atoms, 175 k-points, spin-polarised): 19 to 96 s each on 16 vCPUs, summing to 32 min.", "HSE06 single point (24 atoms, 30 k-points, spin-polarised): 53 s on 16 vCPUs (AMD EPYC).", "HSE06 DFPT permittivity and Born charges with their ground state (24 atoms, 30 k-points, further k-points of its own for the field's response, spin-polarised): 13 min on 32 vCPUs (Intel Xeon).", "Together these used 18 vCPU-hours."]}}